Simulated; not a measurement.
{"formula": "TlAgTeCl6", "space_group": "P312", "property": "refractive index and optical absorption", "method": {"name": "r²SCAN+rVV10 by independent particles, moved to HSE06's gap, without excitons, local fields, phonons or spin–orbit coupling", "program": "dft", "known_error": "In our tests on 54 crystals with direct gaps over 1.2 eV, it missed the refractive index measured below the gap by 3% on average, while Abbe numbers were about a quarter too high, and absorption near the edge was often only half the measured."}, "notes": ["If p, d or f levels of Tl and Te form a band edge, spin–orbit coupling mixes them, which can brighten a weak or forbidden transition, though not one that parity forbids.", "The onsets share the error of HSE06's gap. In our tests on ten halides of Tl or Pb, HSE06 without spin–orbit coupling missed the measured gap by 0.3 eV on average, either way.", "In our tests on five halides of Tl or Pb, HSE06's gap with the coupling was 0.4 to 1.0 eV narrower than the measured one.", "Coordinates of k are in the reciprocal axes of the conventional cell.", "The remaining notes are on the crystal's structure and ground state.", "r²SCAN+rVV10 puts Cu's and Ag's filled d levels too high, so such a compound's gap is typically 1 to 2 eV too narrow, and can close.", "With spin–orbit coupling a gap in r²SCAN+rVV10 is usually too narrow, so it needn't be nearer the real one than the gap without."], "caution": "Some of these results are doubtful; see the notes after them.", "values": {"refractive_index_at_long_wavelengths": 2.1, "electronic_permittivity": 4.41, "refractive_index_at_589_nm": 2.23, "refractive_index_at_589_nm_by_polarisation": {"across c": 2.24, "along c": 2.21}, "birefringence_at_long_wavelengths": 0.025, "birefringence_at_589_nm": 0.036, "abbe_number": 10, "onset_of_direct_absorption_at_1_per_μm_eV": 3.26, "onset_above_band_gap_eV": 0.28, "onset_of_direct_absorption_at_10_per_μm_eV": 3.51, "direct_absorption_at_589_nm_per_μm": 0, "efficiency_of_an_ideal_solar_cell_0.5_μm_thick_by_direct_absorption_percent": 2.3}, "structure": {"cell": {"a": 6.925, "c": 6.565}, "sites": [["Tl", "1a", 0, 0, 0], ["Ag", "1d", "1/3", "2/3", 0.5], ["Te", "1f", "2/3", "1/3", 0.5], ["Cl", "6l", 0.3793, 0.0191, 0.7257]], "relaxed_in": "r²SCAN+rVV10", "starting_structure": "a calculated one from the Alexandria database"}, "ground_state": {"method": "r²SCAN+rVV10", "program": "dft", "energy_above_hull_meV_per_atom": 49, "magnetic_order": "none"}, "notes_on_the_results": {"notes": ["Every transition is moved up by 0.73 eV, which makes the least direct gap 3.23 eV, as in HSE06. The band gap in HSE06 is 2.98 eV, and without phonons nothing is absorbed between the two.", "The transition across r²SCAN+rVV10's least direct gap, at a point near k = (0.33, 0.33, 0.05), is forbidden or nearly so: its Kane energy 2|p|²/m is under 0.01 eV. The first transition at that point whose mean Kane energy is 1 eV or more lies 0.62 eV higher.", "The polarisations' onsets lie close together: their spread, from where one reaches 1 per μm to where all do, is 0.05 eV.", "Up to 10 eV, the mean ε₂, smoothed by 0.1 eV, has 5 peaks, of which the lowest in energy and the most prominent are 5.9 at 3.9 eV, 3.1 at 5.0 eV, 6.9 at 6.5 eV and 2.7 at 7.5 eV.", "Sunlight (AM1.5G) offers 2.0 mA/cm² above the band gap of 2.98 eV, of which a film 500 nm thick on a mirror, with no reflection at its front, absorbs 0.9 by direct transitions. With only the radiative loss of a perfect absorber with that gap, a film's efficiency would be 2.3%.", "Spin–orbit coupling, which is left out, narrows the least direct gap by 0.28 eV, and may move the onsets by as much. A solar cell's efficiency could be far from this one."]}, "run_times": {"this_property": ["HSE06 single point with band energies (9 atoms, 4×4×4 k-mesh, bands at 5 k-points): 56 s on 16 vCPUs (Intel Xeon).", "r²SCAN+rVV10 single point with independent-particle optics (9 atoms, 80 k-points, 94 bands, k·p interpolation between the k-points): 63 s on 4 vCPUs (Intel Xeon).", "r²SCAN+rVV10 single point with independent-particle optics (9 atoms, 80 k-points, 1 k-point for the optics, 21 empty bands): 37 s on 4 vCPUs (Intel Xeon).", "Together these used 22 vCPU-minutes."]}}